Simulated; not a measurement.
{"formula": "SrCa2SbO6", "space_group": "R-3", "property": "relaxed structure and formation energy", "method": {"name": "r²SCAN", "program": "dft", "known_error": "On oxides and halides in our tests, it missed measured formation enthalpies by 0.07 eV per atom and volumes by 1% on average. Its competing phases and elements may have used any of our builds. Put on one zero, their energies agreed within 0.13 meV per atom in nine of ten, but about one magnetic run in fifty ended in another state."}, "notes": ["A learned potential took the relaxation's first steps, and DFT finished it. No distortion of lower symmetry was looked for, except any that an order of spins or orbitals brings, so the crystal may be unstable against one.", "The values with spin–orbit coupling rest on a further run, with no atom moved and the spins started along c. All the others leave it out.", "The hull is built from a list of measured and predicted phases of these elements, in the same method. Most of those were relaxed by a learned potential and then loosely by DFT, which in a few left the potential's cell as it was.", "The states at the Fermi level are averaged over about 0.1 eV.", "The formation energy is relative to fcc Sr (ferromagnetic in r²SCAN, unlike the real metal; the moments lower that metal by about 8 meV per Sr atom), fcc Ca, rhombohedral Sb and O₂ molecules.", "Our list of phases has no other structure of this formula, so none was compared.", "r²SCAN can give a metal moments that are too large, or that the real one lacks, and can choose the wrong order."], "caution": "Some of these results are doubtful; see the notes after them.", "structure": {"cell": {"a": 5.963, "c": 14.362}, "sites": [["Sr", "3a", 0, 0, 0], ["Ca", "6c", 0, 0, 0.2816], ["Sb", "3b", 0, 0, 0.5], ["O", "18f", 0.0126, 0.2718, 0.5834]], "relaxed_in": "r²SCAN", "before_relaxation": {"source": "a calculated one from the Alexandria database", "space_group": "R-3", "cell": {"a": 6.017, "c": 14.584}, "sites": [["Sr", "3a", 0, 0, 0], ["Ca", "6c", 0, 0, 0.2822], ["Sb", "3b", 0, 0, 0.5], ["O", "18f", 0.0109, 0.2721, 0.5834]]}}, "values": {"formation_energy_eV_per_atom": -2.444, "energy_above_hull_meV_per_atom": 140, "cohesive_energy_eV_per_atom": 5.0, "band_gap_eV": 0.0, "states_at_fermi_level_per_eV_per_atom": 0.61, "unenhanced_sommerfeld_coefficient_mJ_per_K2_per_mol_of_atoms": 1.44, "density_g_per_cm3": 4.34, "volume_Å3_per_atom": 14.74, "magnetic_order": "ferromagnetic", "kind_of_order_is_decided_in_this_method": false, "net_moment_μB_per_formula_unit": 1.0, "formation_energy_with_spin_orbit_eV_per_atom": -2.44, "band_gap_with_spin_orbit_eV": 0.0, "states_at_fermi_level_with_spin_orbit_per_eV_per_atom": 0.61, "dimensions_of_bonding": 3, "is_polar": false, "nearest_neighbours_Å": {"Sb–O": 1.99, "Ca–O": 2.31, "Sr–O": 2.48}, "neighbours": {"Sr": "6 O at 2.48 Å [SrO₆ octahedron, angles 81 to 99°]", "Ca": "6 O (3 at 2.31 and 3 at 2.50 Å)", "Sb": "6 O at 1.99 Å [SbO₆ octahedron]", "O": "1 Sb at 1.99 Å, 2 Ca at 2.31 and 2.50 Å and 1 Sr at 2.48 Å"}, "shortest_distances_of_other_pairs_Å": {"Ca–Sb": 3.14, "Sr–Ca": 3.52, "Ca–Ca": 3.75}, "lowest_mixture_of_other_formulas": [{"formula": "Sr3CaSb2O9", "space_group": "P2_1/c", "share_of_atoms": 0.5, "formation_energy_eV_per_atom": -2.582, "structure_is_by_analogy": true}, {"formula": "Ca2Sb2O7", "space_group": "Imma", "share_of_atoms": 0.183, "formation_energy_eV_per_atom": -2.36, "structure_is_from": "the Materials Project"}, {"formula": "CaO", "space_group": "Fm-3m", "share_of_atoms": 0.167, "formation_energy_eV_per_atom": -3.219, "structure_is_from": "the Materials Project"}, {"formula": "CaO2", "space_group": "C2/c", "share_of_atoms": 0.15, "formation_energy_eV_per_atom": -2.161, "structure_is_from": "OQMD"}], "energy_above_that_mixture_meV_per_atom": 140}, "notes_on_the_results": {"notes": ["Through its 6 O, Sr shares edges with 6 Ca, and corners with 6 Sb. Through its 6 O, Ca shares a face with 1 Sb, edges with 3 Sr and 3 Ca, and corners with 3 Sb. Through its 6 O, Sb shares faces with 2 Ca, and corners with 6 Sr and 6 Ca.", "The magnetic order is undecided, since a rougher run with opposed spins, which are slight within the atomic spheres, ended near or below parallel spins and wasn't followed up.", "The crystal's carriers and moments are those of holes in its anions' p bands. A functional without exact exchange spreads such holes too far, and so can a hybrid on the same symmetric structure. A real crystal would probably trap them, on single anions or in bonds between two, and not be a magnetic metal."]}, "run_times": {"relaxation_and_ground_state": ["The learned potential PET-MAD, first guess at the structure, which DFT may not use (10 atoms): 12 s on 4 vCPUs (Intel Xeon).", "r²SCAN single point, 4 runs (10 atoms): from 13 s (6×6×6 k-mesh, light settings) to 38 s (6×6×6 k-mesh, spin-polarised, light settings) on 4 vCPUs (Intel Xeon), summing to 85 s.", "r²SCAN single point, 11 runs: from 9 s (20 atoms, 108 k-points, spin-polarised, light settings) to 36 s (10 atoms, 6×6×6 k-mesh, spin-polarised, light settings) on 16 vCPUs (Intel Xeon), summing to 3.6 min.", "r²SCAN relaxation (10 atoms, 7×7×7 k-mesh, spin-polarised, 5 steps): 13 s on 16 vCPUs (Intel Xeon).", "r²SCAN single point with band energies, 2 runs (10 atoms, 676 k-points, spin-polarised): 12 s (bands at 21 k-points) and 22 s (bands at 246 k-points) on 16 vCPUs (Intel Xeon).", "r²SCAN single point with density of states (10 atoms, 5×5×5 k-mesh, 10×10×10 k-mesh for the density of states, spin-polarised): 17 s on 16 vCPUs (Intel Xeon).", "r²SCAN+SOC single point with density of states (10 atoms, 5×5×5 k-mesh, 10×10×10 k-mesh for the density of states): 34 s on 16 vCPUs (Intel Xeon).", "Together these used 91 vCPU-minutes."]}}